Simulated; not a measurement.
{"formula": "NiPdPtIn", "space_group": "F-43m", "property": "magnetocrystalline anisotropy and orbital moments", "method": {"name": "r²SCAN with spin–orbit coupling, in the projected form, by second variation, summed by tetrahedra", "program": "dft", "known_error": "On 20 ferromagnetic metals in our tests, given their measured structures and orders, it had the measured easy direction for 16 and the anisotropy constant within a factor of two for 10, but another order can reverse its sign. r²SCAN has no unique form for spins that can tilt. On 60 random magnets with small cells, in the DFT code but with smearing, older PAW data and coarser k-meshes, the spin–orbit part in its multicollinear form, which we trust less, differed from the projected form's by a median of 21%, and had the other sign for 6. In the projected form, second variation came within 10% of self-consistent runs for 56 of the 58 of those that had both."}, "notes": ["In the calculated order, spins are opposed in half of the Ni–Ni pairs at 4.41 Å and in all at 6.24 Å. The real crystal's pattern can be another.", "With so heavy an element, second variation can be a third off a self-consistent result.", "The anisotropy is for 0 K, and includes the dipolar energy. We haven't tested the orbital moments against measurements.", "The remaining notes are on the crystal's structure and ground state.", "r²SCAN can give a metal moments that are too large, or that the real one lacks, and can choose the wrong order."], "caution": "The crystal's structure or ground state is in some doubt; see the notes after the results.", "values": {"anisotropy_constant_MJ_per_m3": -0.96, "anisotropy_energy_meV_per_magnetic_atom": -0.36, "easy_plane_at_right_angles_to": "[1 −1 1]", "direction_is_clear_of_the_k_point_error": true, "orbital_moments_μB": {"spins along [1 −1 1]": {"Ni": 0.069, "Pd": 0.011, "Pt": 0.031}, "spins along [110]": {"Ni": 0.058, "Pd": 0.001, "Pt": 0.013}}}, "structure": {"cell": {"a": 6.242}, "sites": [["Ni", "4a", 0, 0, 0], ["Pd", "4c", 0.25, 0.25, 0.25], ["Pt", "4d", 0.75, 0.75, 0.75], ["In", "4b", 0.5, 0.5, 0.5]], "relaxed_in": "r²SCAN", "starting_structure": "a calculated one from the Alexandria database"}, "ground_state": {"method": "r²SCAN", "program": "dft", "energy_above_hull_meV_per_atom": 108, "magnetic_order": "antiferromagnetic"}, "notes_on_the_results": {"notes": ["Spin–orbit coupling is added to the collinear state by second variation. In r²SCAN the spin moments within atomic spheres are Ni ±0.76, Pd ±0.04, Pt ±0.06 μB.", "The spins lie in the plane at right angles to [1 −1 1]. Along [1 −1 1] they cost 0.364 meV per magnetic atom more, so K = −0.96 MJ/m³, to within about 0.05 from the k-points and how they are summed. The order has less symmetry than the crystal, and this is for the domain whose spins are reversed by the shortest step along [101] and kept by that along [011].", "In meV per magnetic atom, the energy along [110] less that along [1 −1 1] is made of −0.325 from spin–orbit coupling in second variation with smearing, −0.035 from removing the smearing and −0.004 from the dipolar fields between the atoms (without a sample's shape). Half the change in each element's spin–orbit energy is Ni +0.035, Pd +0.170, Pt −0.613, In +0.069. That splits what two elements cause together equally between them, and would add up to the first part if second order were exact.", "Orbital moments are means over a site's atoms, projected on orthogonalised (Löwdin) atomic orbitals, in second variation, and positive where parallel to the atom's spin.", "The dipolar part is summed over the spin density of the run without spin–orbit coupling. It leaves out each atom's field on itself, taking an atom to be all the points that lie nearest to it.", "In its projected form, r²SCAN sees the spin density only along the direction that is being tested, so a tilt of the spins away from that direction has no exchange field.", "The finest k-mesh has 10,584 points. The directions' energies are summed on it by tetrahedra, which have no smearing but converge more slowly with the k-mesh. The density, the spin and orbital moments and the elements' shares have a Gaussian smearing of 0.1 eV. The PAW data and the cutoff, of 627 eV, are the defaults of the DFT code.", "The remaining notes are on the crystal's structure and ground state.", "In its magnetic order, a distortion shifts atoms by up to 0.01 Å, which is averaged out in the structure that is given."]}, "run_times": {"this_property": ["r²SCAN single point (8 atoms, 392 k-points, spin-polarised): 29 s on 4 vCPUs (Intel Xeon).", "NumPy and SciPy, dipolar sum over the spin density: 3 s on 4 vCPUs (Intel Xeon).", "r²SCAN single point with force-theorem magnetic anisotropy, continued from the converged state, 3 runs (8 atoms, 392 k-points, spin-polarised): from 84 s to 14 min (10,584-point k-mesh for the non-self-consistent bands) on 4 vCPUs (Intel Xeon), summing to 21 min.", "Together these used 85 vCPU-minutes."]}}